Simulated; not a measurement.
{"property": "capture of carriers at a defect's level", "host": "Hf₀.₅Zr₀.₅O₂ in hafnia's polar orthorhombic form, with Hf and Zr in alternate (001) planes", "formula": "HfZrO4", "space_group": "Pc", "defect": "a vacancy of O", "symbol": "v_O", "level": "(+2/+1)", "lies_on": "site 2 of O's 4 kinds (2 Hf and 1 Zr at a mean 2.11 Å in the crystal)", "series": ["Capture at the levels of v_O in Hf₀.₅Zr₀.₅O₂ in hafnia's polar orthorhombic form, with Hf and Zr in alternate (001) planes", "Capture at the (+2/+1) level of v_O in Hf₀.₅Zr₀.₅O₂ in hafnia's polar orthorhombic form, with Hf and Zr in alternate (001) planes, alone and with a neighbouring defect", "Capture at the (+2/+1) level of defects on a site of O in Hf₀.₅Zr₀.₅O₂ in hafnia's polar orthorhombic form, with Hf and Zr in alternate (001) planes", "Capture at the (+2/+1) level of a vacancy on an anion's site, in several hosts"], "method": "Every value is calculated by DFT, and not measured, in our plane-wave PAW DFT code. Each is under its method's name: the screened hybrid HSE06; DD-r²SCAN, which is r²SCAN with a share of 1/ε∞ = 0.205 of unscreened exact exchange; the middle-range hybrid HISS; or plain r²SCAN, whose gap is too narrow. The cell has 144 sites, on r²SCAN's lattice, with one mean-value k-point and smooth cutoffs centred on 510 eV (HSE06 and HISS) and 540 eV (DD-r²SCAN and r²SCAN). Each charge's start came from a search of many sites, shapes and spins in r²SCAN and HSE06, on an earlier build. HSE06 relaxed those starts. To find two states that a downhill path joins, one charge's structure is then given the other charge and relaxed. Each method relaxed both states at those spins, and followed each along the line through the minima, with closed shells kept unpolarised. Lower electronic states were searched for at both minima's structures, and not at the other points. The points take a looser SCF tolerance than the default, which moved a test's energy by under 0.2 meV. Where the carrier leaves its orbital on the defect, the difference of the two curves is extended as a straight line. Levels have Kumagai and Oba's correction (Phys. Rev. B 89, 195205), and count from that method's own band edges. The ions beyond the cell are added, as a second vibration that a point charge displaces, to the relaxation energies, Huang–Rhys factors, light, barriers and cross-sections. Cross-sections follow Alkauskas, Yan and Van de Walle (Phys. Rev. B 90, 075202), on each method's anharmonic curves. All take HSE06's electron–phonon coupling with the bands within 26 meV of the edge, uncorrected for the cell's charge, and a point charge's Sommerfeld factor at HSE06's harmonic mean mass. That analysis is by our own code. There is no spin–orbit coupling, dispersion term, vibrational entropy or narrowing of the gap by vibrations.", "lab_check": {"result": "This kind missed most of the marks that were set before it was compared with measurements. Only its levels passed. The figures are HSE06's, mostly for Si, Ge and GaN, and no gate oxide or silicon nitride was checked.", "levels": "Passed in HSE06 and DD-r²SCAN, and missed in the other two. 55 of 57 were found, and missed by 0.13 eV on average (10% of the gap), and by up to 0.67. DD-r²SCAN's missed by 0.13, HISS's by 0.18 and r²SCAN's by 0.28. Differences within a host missed by 0.14 eV, which is 90% of their mean size, though those over 0.2 eV had the right sign in 93% of pairs. The only three in oxides (Ga₂O₃ and ZnO) were all about 0.4 eV too shallow (34 to 71% of their depth). HSE06's gaps of GaN and AlN are 8% too narrow, and the other hybrids' 5 to 16% too wide. Oxides' gaps may be further off.", "relaxation_energies": "Missed. 20 were too large by 0.17 eV on average (53% of the measured mean), as an offset and not a factor, and the other hybrids' were larger still. In GaN about 0.07 eV of that comes from how the measured ones are defined. Changes within a host were good to 28%, and those over 0.1 eV had the right sign in 96% of pairs. Ten phonon energies were 37% too low, largely as they leave out the ions beyond the cell.", "light": "Missed. All 16 energies were too low, by 0.45 eV on average (17%; DD-r²SCAN's missed by 12% and HISS's by 11%) and by up to 1.3 in ZnO, though changes over 0.2 eV within a host all had the right sign. Ten widths in GaN were within 11% on average, but their order was unreliable.", "cross_sections": "Missed badly. 30 of 44 got a value. The 16 that release under three times their relaxation energy were off by a median factor of 10, and by up to 10⁵. The other 14 were off by a median factor of about 6,000, and by up to 10¹⁰ or more, nearly all too low, as were all 7 at attractive centres.", "barriers": "Missed. The cross-sections' own had a value for only 11, which missed by 0.02 eV on average, or as much as their size. Of the 16 classical barriers on the curves, 8 were under 0.1 eV, and the rest were 0.12 to 2.3 eV. So a high barrier or a small cross-section here doesn't show that the real capture is slow."}, "known_error": "A random sample, of 69 levels of 25 defects, was repeated in HSE06 in a cell about twice as large, at one k-point. In gaps over 2 eV the levels moved by 0.3% of the gap on average, the relaxation energies by 1.5% of their mean and the barriers by 5% of theirs. In narrower gaps those were 1.3%, 7% and 27%, the last mostly in a few cases. Cross-sections typically moved under twofold, but at worst by over 10⁵ (in Ge). By the later, fuller set of those repeats, about one in nine distances between the minima, and one in seven Huang–Rhys factors, moved by 10% or more. Searching 26 crossings in all coordinates changed their barriers by about 20% of their mean, and lowered 5 by over 0.1 eV. In a small cell, VASP's HSE06 repeated 172 sums of the two relaxation energies to 0.3% of their mean in the wider gaps, and to 0.5% in the narrower. In one more it ended in another electronic state, and was 55% higher. A barrier that rests on an extended curve is rough. Searching 61 defects again, with three times the random moves, found a lower state at 7 of their 183 stable charges (4%).", "definitions": "Q is the mass-weighted distance along the straight line from the higher charge's minimum (x = 0) to the lower's (x = 1). A charge's relaxation energy is its energy at the other's structure above its own minimum. Its phonon energy is from the cell's curvature along Q about that minimum, and its Huang–Rhys factor counts the phonons in its relaxation. A barrier on the curves is the least classical energy at which the two states meet, with the carrier at its band's edge. Tunnelling or a crossing off the line can make a real activation energy far lower, and a repulsive centre's field adds to it. Marcus's is (released − λ)²/4λ, for the mean relaxation energy λ, where the two are within twofold. A capture is inverted if it releases more than the final charge's relaxation energy. Light's energies are vertical ones, between the level and that band's edge. They're given where they lie in the gap and both charges keep the carrier on the defect, and don't show that it glows. A width is at half height, for a Gaussian. It takes one vibration along the line for all those in the cell, and so is narrower than they would give wherever soft and stiff ones both take part. A cross-section is for direct capture by many phonons alone, into one final structure, and is the coefficient over √(3kT/m), with the density-of-states mass. It leaves out capture through excited or hydrogen-like states, other vibrations, Auger capture and light, so a real one can be far larger. The carrier is taken to be in its band, though many oxides trap holes by themselves. A host's atom between the sites, with an empty site beside it, has sometimes just swung aside by about 1 Å, with its bonds whole. A small v is a vacancy.", "notes_with_values_in_HSE06_unless_they_name_another_method": ["In this host HSE06 traps a hole with no defect, about 0.35 eV from its band's edge. So a defect binds one only by as much as its level is deeper than that."], "band_gap_eV": {"HSE06": 5.62, "DD-r²SCAN": 6.33, "HISS": 6.49, "r²SCAN": 4.47}, "level_above_valence_band_eV": {"HSE06": 3.76, "DD-r²SCAN": 4.1, "HISS": 4.39, "r²SCAN": 2.95}, "distance_between_the_minima_u½Å": {"HSE06": 3.44, "DD-r²SCAN": 3.46, "HISS": 3.47, "r²SCAN": 3.41}, "longest_move_of_an_atom_Å": {"HSE06": 0.2, "DD-r²SCAN": 0.2, "HISS": 0.2, "r²SCAN": 0.21}, "part_of_each_relaxation_energy_from_ions_beyond_the_cell_eV": 0.29, "states": [{"charge": 2, "net_spin_μB": 0, "structure_in_HSE06": "A 3-fold site of O is empty.", "relaxation_energy_eV": {"HSE06": 1.18, "DD-r²SCAN": 1.21, "HISS": 1.27, "r²SCAN": 1.11}, "phonon_energy_meV": {"HSE06": 25, "DD-r²SCAN": 26, "HISS": 26, "r²SCAN": 25}, "Huang_Rhys_factor": {"HSE06": 39.0, "DD-r²SCAN": 39.0, "HISS": 41.0, "r²SCAN": 37.0}}, {"charge": 1, "net_spin_μB": 1, "structure_in_HSE06": "A 3-fold site of O is empty.", "relaxation_energy_eV": {"HSE06": 1.16, "DD-r²SCAN": 1.21, "HISS": 1.27, "r²SCAN": 1.08}, "phonon_energy_meV": {"HSE06": 26, "DD-r²SCAN": 26, "HISS": 27, "r²SCAN": 25}, "Huang_Rhys_factor": {"HSE06": 37.0, "DD-r²SCAN": 39.0, "HISS": 40.0, "r²SCAN": 35.0}}], "electron_capture": {"reaction": "v_O(+2) + e⁻ → v_O(+1)", "centre": "attractive", "energy_released_eV": {"HSE06": 1.85, "DD-r²SCAN": 2.23, "HISS": 2.11, "r²SCAN": 1.51}, "barrier_rests_on_an_extended_curve_in": "HSE06, DD-r²SCAN and r²SCAN", "barrier_on_the_curves_eV": {"r²SCAN": 0.05}, "Marcus's_barrier_eV": {"HSE06": 0.1, "DD-r²SCAN": 0.22, "HISS": 0.14, "r²SCAN": 0.04}, "emitted_light_eV": {"HSE06": 0.69, "DD-r²SCAN": 1.02, "HISS": 0.84, "r²SCAN": 0.44}, "its_width_at_0_K_eV": {"HSE06": 0.49, "DD-r²SCAN": 0.5, "HISS": 0.51}, "absorbed_light_that_frees_the_carrier_eV": {"HSE06": 3.03, "DD-r²SCAN": 3.44, "HISS": 3.38, "r²SCAN": 2.62}, "doubts_on_the_cross_section": "A value over 2.4e-14 cm² passes what s-wave scattering allows at 300 K, so it only shows that the capture is very fast.", "direct_multiphonon_cross_section_at_300_K_cm²": {"HSE06": 1.5e-14, "DD-r²SCAN": 4.5e-16, "HISS": 4.2e-15, "r²SCAN": 7.9e-14}, "its_range_among_the_hybrids_in_decades": 1.5, "in_HSE06": {"coupling_eV_per_u½Å": 0.021, "coupling_taken_at": "v_O(+1)", "Sommerfeld_factor_at_300_K": 18.0, "coefficient_at_300_K_cm³_per_s": 1.3e-07, "cross_section_cm²": {"150 K": 1.2e-14, "450 K": 1.9e-14}, "its_activation_energy_near_300_K_eV": 0.01}}, "hole_capture": {"reaction": "v_O(+1) + h⁺ → v_O(+2)", "centre": "repulsive", "energy_released_eV": {"HSE06": 3.76, "DD-r²SCAN": 4.1, "HISS": 4.39, "r²SCAN": 2.95}, "Marcus's_barrier_eV": {"HSE06": 1.44, "DD-r²SCAN": 1.73, "HISS": 1.91, "r²SCAN": 0.79}, "emitted_light_eV": {"HSE06": 2.59, "DD-r²SCAN": 2.89, "HISS": 3.12, "r²SCAN": 1.85}, "its_width_at_0_K_eV": {"HSE06": 0.5, "DD-r²SCAN": 0.51, "HISS": 0.52, "r²SCAN": 0.49}, "absorbed_light_that_frees_the_carrier_eV": {"HSE06": 4.93, "DD-r²SCAN": 5.31, "HISS": 5.66, "r²SCAN": 4.03}, "doubts_on_the_cross_section": "In HSE06 the capture releases over three times its relaxation energy, where one vibration gives far too little, and other routes usually take over.", "direct_multiphonon_cross_section_at_300_K_cm²": {"HSE06": "under 1e-24", "DD-r²SCAN": "under 1e-24", "HISS": "under 1e-24", "r²SCAN": "under 1e-24"}, "in_HSE06": {"coupling_eV_per_u½Å": 0.014, "coupling_taken_at": "v_O(+2)", "Sommerfeld_factor_at_300_K": 0.016}}, "agreement_between_methods": {"the_level_lies": {"in the gap's upper half": "HSE06, DD-r²SCAN, HISS and r²SCAN"}, "the_lower_barrier_on_the_curves_is": {"the electron's": "HSE06, DD-r²SCAN, HISS and r²SCAN"}, "the_electron's_capture_is": {"inverted": "HSE06, DD-r²SCAN, HISS and r²SCAN"}, "the_hole's_capture_is": {"inverted": "HSE06, DD-r²SCAN, HISS and r²SCAN"}, "range_of_λ_among_the_hybrids_as_percent_of_its_mean": 8}, "atoms_in_HSE06": {"orbital_that_takes_the_carrier": "By Löwdin's projections at x = 0.5 and one k-point, which can make like atoms differ, it has 26% on Zr1 (mostly d), 26% on Hf1 (mostly d) and 16% on Hf2 (mostly d), and 2% on the half of the atoms that is furthest from the defect.", "bonds_and_near_distances_that_change_most_Å_from_+2_to_+1": ["Zr1–Hf1 4.138 → 3.907", "Hf2–Hf1 4.183 → 3.977", "Zr1–Hf2 3.817 → 3.630", "Hf2–O8 2.994 → 3.142", "O1–Zr2 2.306 → 2.188", "Hf1–O6 2.032 → 2.123", "Zr1–O7 2.115 → 2.185", "O1–Hf3 2.412 → 2.343", "O5–Hf4 2.237 → 2.179"], "shortest_distances_between_a_vacancy's_neighbours_Å": ["Zr–Hf 3.82 → 3.63 (3.43 in the perfect crystal)", "Zr–Hf 4.14 → 3.91 (3.72 in the perfect crystal)", "Hf–Hf 4.18 → 3.98 (3.77 in the perfect crystal)"], "columns": "atom | place at x = 0, in Å from the defect's middle | move to x = 1, in Å | moments at x = 0 and 1, in μB | Bader charges likewise", "nearest_atoms": ["O1 | -0.68 -2.03 -0.54 | -0.02 -0.18 -0.01 | 0.00 0.03 | -1.41 -1.43", "Hf1 | 1.00 1.89 0.83 | -0.06 -0.11 -0.08 | 0.00 0.25 | 2.73 2.45", "Hf2 | -1.94 -1.09 0.81 | 0.10 0.03 -0.03 | 0.00 0.17 | 2.75 2.66", "Zr1 | 0.65 -1.10 -2.00 | -0.04 0.05 0.09 | 0.00 0.23 | 2.71 2.56", "O2 | 2.35 0.57 -0.07 | 0.17 0.06 0.02 | 0.00 0.03 | -1.40 -1.40", "O3 | -1.09 0.09 2.28 | -0.10 -0.07 0.17 | 0.00 0.03 | -1.39 -1.39", "O4 | -2.55 0.62 -0.07 | -0.02 0.03 0.05 | 0.00 0.02 | -1.38 -1.39", "O5 | -0.61 2.54 -0.51 | -0.04 0.08 -0.02 | 0.00 0.02 | -1.41 -1.41", "Hf3 | 0.89 -3.35 0.72 | 0.00 -0.01 0.00 | 0.00 0.01 | 2.78 2.78", "O6 | 2.18 3.07 1.99 | -0.03 -0.04 -0.02 | 0.00 0.01 | -1.36 -1.37", "O7 | 2.16 -2.04 -3.15 | -0.01 0.03 0.03 | 0.00 0.01 | -1.38 -1.38", "Zr2 | -2.07 -3.38 -1.79 | 0.00 0.01 -0.01 | 0.00 0.01 | 2.75 2.74", "Hf4 | -1.73 4.04 0.72 | -0.01 0.00 0.00 | 0.00 0.00 | 2.79 2.79", "O8 | -3.77 0.60 2.46 | -0.05 0.05 0.04 | 0.00 0.00 | -1.38 -1.37"]}, "curves_in_HSE06": {"columns": "x | Q in u½Å | the cell's energy in eV above its own minimum, of v_O(+2) | of v_O(+1). Brackets mark a point that the curve leaves out, as one charge's electrons are changing their state there or before it, and a dash one that wasn't obtained.", "points": ["-1.65 | -5.69 | 2.606 | –", "-1.22 | -4.20 | 1.405 | –", "-0.81 | -2.78 | 0.605 | (2.167)", "-0.39 | -1.36 | 0.143 | (1.584)", "0.00 | 0.00 | 0.000 | 0.876", "0.25 | 0.86 | 0.057 | 0.505", "0.50 | 1.72 | 0.225 | 0.229", "0.75 | 2.58 | 0.504 | 0.058", "1.00 | 3.44 | 0.890 | 0.000", "1.39 | 4.78 | 1.705 | 0.145", "1.79 | 6.16 | 2.812 | 0.604", "2.20 | 7.57 | 4.207 | 1.402", "2.63 | 9.04 | 5.945 | 2.601"]}, "host_crystal": {"primitive_cell_Å": ["0.0000 5.0511 0.0000", "-0.0077 0.0000 5.0781", "5.2654 0.0000 -0.0080"], "supercell_matrix": [[-2, 1, -1], [1, -2, -1], [-1, -2, 1]], "nearest_image_Å": 12.5, "means_over_directions_in_r²SCAN": {"optical_permittivity": 4.88, "static_permittivity": 23.6, "mean_longitudinal_optical_phonon_meV": 83}, "masses_of_one_band_and_valley_in_HSE06": {"electron": {"density_of_states": 1.8, "harmonic_mean": 1.8}, "hole": {"density_of_states": 2.5, "harmonic_mean": 1.7}}}, "run_times": ["HSE06 relaxation and search for lower electronic states in our DFT code, 3 runs (143 atoms): 28 to 33 s each on one H200.", "HSE06 in our DFT code: both charges' relaxations, the points of both curves, and the searches for lower electronic states (143 atoms): 168 s on one H200.", "HSE06 relaxation of the perfect supercell, and band edges in the primitive cell, in our DFT code (144 atoms): 24 s on one H200.", "HSE06 electron–phonon couplings with the band edges in our DFT code (143 atoms): 139 s on one H200.", "DD-r²SCAN in our DFT code: both charges' relaxations, the points of both curves, and the searches for lower electronic states (143 atoms): 207 s on one H200.", "DD-r²SCAN relaxation of the perfect supercell, and band edges in the primitive cell, in our DFT code (144 atoms): 24 s on one H200.", "HISS in our DFT code: both charges' relaxations, the points of both curves, and the searches for lower electronic states (143 atoms): 238 s on one H200.", "HISS relaxation of the perfect supercell, and band edges in the primitive cell, in our DFT code (144 atoms): 34 s on one H200.", "r²SCAN in our DFT code: both charges' relaxations, the points of both curves, and the searches for lower electronic states (143 atoms): 837 s on 32 vCPUs (AMD EPYC).", "r²SCAN relaxation of the perfect supercell, and band edges in the primitive cell, in our DFT code (144 atoms): 17 s on 32 vCPUs (AMD EPYC)."]}